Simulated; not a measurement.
{"step": "CHNH* → CNH* + H*", "face": "NiSi(111)", "about": "Part of a network of reactions for the thermal atomic layer deposition of NiSi on itself. The slab was cut from the crystal at rev-vdW-DF2's lattice (a = 5.156, b = 3.364, c = 5.600 Å), and is 8.2 Å thick, with its lowest 57% of atoms held and Ni and Si outermost. In rev-vdW-DF2 it had the lowest surface energy, by only 1 to 3%, of 39 endings of 9 low-index faces that aren't polar, each in its smallest cell, at chemical potentials midway between those of the film's equilibria with its two neighbouring solids. In rev-vdW-DF2's tests of this slab with Cl, CO and an adatom, a finer k-mesh than the energies' moved an energy of adsorption by up to 0.01 eV (0.8%), a wider cell (where the site was the same) by 0.009 eV (0.7%), and more held layers by 0.03 eV (2.3%), where the percentages are of those energies' mean size.", "method": "Plane-wave PAW DFT in our DFT code. rev-vdW-DF2 made the structures and vibrations, from starts that learned potentials proposed, and r²SCAN+rVV10, optB88-vdW and RPBE are single points on those structures. optB88-vdW is close kin to rev-vdW-DF2, so their agreement shows little, and RPBE has no dispersion, so it binds large fragments too weakly. A star marks what is adsorbed. Each fragment is alone in its cell on a clean face, where a film that grows is crowded and rough. Energies are electronic, with no zero-point energy unless they say so. The slab is Ni42Si48, with its lowest 51 atoms held, in a cell of 1.16 nm² by 22.5 Å, with a dipole correction. Its k-mesh is 2×2 shifted for structures and 3×3 shifted for energies, which are extrapolated from a Gaussian smearing of 0.2 eV. Each energy had a search for lower electronic states. rev-vdW-DF2's also tested for a magnet, and the other methods have spin only where it found one. Wavenumbers are with the slab held still, so by the reduced mass the stretch of a bond to one of its atoms is too low, by up to about half where that atom is much the lighter. Reactants and products are each at their lowest found, and apart, from runs that aren't among those timed here. Atoms count as bonded within 1.22 times the sum of their covalent radii plus 0.1 Å, and hollows of different stacking aren't told apart.", "search": "The learned potential PET-MAD began 18 scans and 40 guesses with the bonds half made, and refined the lowest, which it also tried at 24 other places. Another learned potential climbed from 32 copies of the lowest tops. DFT tried 2 of the lowest paths, and a lower one may exist. Moves between sites and conformers are taken to be faster than the step. One calculator jumped between all these structures, which is the likely cause of any warning on its trajectory's energy.", "known_errors": ["Against 15 barriers of small molecules on Ru, Rh, Ir and NiAl, derived from measurements (three are those of functionals that match molecular beams, one of them RPBE), the mean absolute error was 0.41 eV (46% of the mean size) in rev-vdW-DF2, 0.50 (55%) in r²SCAN+rVV10, 0.35 (39%) in optB88-vdW and 0.16 (18%) in RPBE. On average rev-vdW-DF2 put the 7 from the gas 0.56 eV (77%) too low, the 5 splittings on the surface 0.29 eV (31%) too low and the 3 recombinations 0.28 eV (22%) too high. In rev-vdW-DF2, 29 differences between them of over 0.2 eV (0.87 on average) were 58% off, and 86% had the right sign. So rev-vdW-DF2 missed our pass mark (0.2 eV and 25%, with differences under 50% off and 85% right in sign). RPBE met it. Trends between faces are barely tested. No measured case had a halogen, a precursor or a large ligand, or was on Mo or a silicide.", "A random 162 steps were searched again on PET-MAD alone, about three times as hard and from another seed. In rev-vdW-DF2 its top was over 0.1 eV lower (about 14% of a typical barrier) in 24, and that much higher in 11. Only 10 of the lower ones were converged saddles that lead to the products, and those were at most 0.5 eV lower.", "As a test of the program alone, VASP made r²SCAN+rVV10 single points on the same structures for 1099 steps of smaller fragments without spin. Its barriers differed from our DFT code's by a mean 0.004 eV (0.6% of their mean size), and by at most 0.03."], "outcome": "The top is a saddle that was converged on DFT's forces, with a negative curvature along its mode. DFT relaxations from its two sides gave the structures before and after it. Those could stop at 0.05 eV/Å, so either may be a shelf and no true minimum.", "top_above_the_reactants_eV": {"rev-vdW-DF2": 1.57, "r²SCAN+rVV10": 1.58, "optB88-vdW": 1.6, "RPBE": 1.56, "range": "0.04 eV, 3% of their mean size (0.03 eV without RPBE)"}, "reaction_energy_eV": {"rev-vdW-DF2": 0.42, "r²SCAN+rVV10": 0.35, "optB88-vdW": 0.4, "RPBE": 0.36, "range": "0.07 eV, 18% of their mean size (0.07 eV without RPBE)", "signs": "agree"}, "rates": {"about": "By transition-state theory, at kT/h over the highest in free energy of the top and the two sides, with no tunnelling, diffusion or count of equivalent paths. Where two fragments meet, a constant is per site, and is to be multiplied by both coverages. The adsorbate's atoms vibrate harmonically on a rigid slab, with imaginary modes and those under 50 cm⁻¹ raised to that, which understates the entropy of what is loosely bound.", "°C": [200, 300, 400], "forward": {"rev-vdW-DF2_zero_point_change_to_the_top_eV": -0.16, "rev-vdW-DF2_prefactor_over_the_top_at_300_°C_per_s": "2.0e+13", "log10_rate_constant_per_s": {"rev-vdW-DF2": [-1.8, 0.9, 2.8], "r²SCAN+rVV10": [-1.9, 0.8, 2.7], "optB88-vdW": [-2.2, 0.6, 2.6], "RPBE": [-1.7, 1.0, 2.9], "range": [0.5, 0.4, 0.3], "range_without_RPBE": [0.4, 0.3, 0.2]}}, "backward": {"rev-vdW-DF2_zero_point_change_to_the_top_eV": -0.03, "rev-vdW-DF2_prefactor_over_the_top_at_300_°C_per_s": "7.1e+12", "log10_rate_constant_per_s": {"rev-vdW-DF2": [0.9, 3.0, 4.5], "r²SCAN+rVV10": [0.0, 2.3, 3.9], "optB88-vdW": [0.4, 2.6, 4.1], "RPBE": [0.4, 2.6, 4.1], "range": [0.9, 0.7, 0.6], "range_without_RPBE": [0.9, 0.7, 0.6]}}}, "in_rev-vdW-DF2": {"apart": {"CHNH*": "C to 2 Si; N to 1 Ni and 1 Si", "CNH*": "C to 1 Ni and 2 Si; N to 1 Si", "H*": "H to 1 Si"}, "along_the_path": {"before": {"eV_against_the_top_on_the_structures_mesh": -1.16, "parting_C1–H2_Å": 1.1, "bonded": "C to 2 Si; N to 1 Si"}, "top": {"eV_against_the_top_on_the_structures_mesh": 0.0, "parting_C1–H2_Å": 1.72, "bonded": "C to 1 Ni and 2 Si; H to 1 Si; N to 1 Si"}, "after": {"eV_against_the_top_on_the_structures_mesh": -0.19, "parting_C1–H2_Å": 2.51, "bonded": "C to 1 Ni and 2 Si; H to 1 Si; N to 1 Si"}}, "at_the_top": {"bonds_to_the_slab_Å": {"C1–Si(s)": [1.84, 2.42], "C1–Ni(s)": [2.02], "H2–Si(s)": [1.57], "N3–Si(s)": [1.81]}, "own_bonds_Å": {"C1–N3": 1.34, "N3–H4": 1.02}, "bader_charge_e": -1.9, "bader_charges_e": {"C1": -0.37, "H2": -0.48, "N3": -1.45, "H4": 0.4}, "work_function_eV": {"clean": 4.92, "with_it": 4.53}, "d_band_centre_of_the_bonded_atoms_when_clean_eV": -2.19, "largest_move_of_a_slab_atom_Å": 0.28, "wavenumbers_cm-1": "656i 219 331 422 474 522 592 759 1209 1297 1704 3403", "structure_Å": "C1 0.00 0.00 0.44; H2 0.79 1.46 0.91; N3 0.52 -0.94 1.24; H4 0.24 -1.05 2.22; Ni(s) 0.70 -0.21 -1.44; Si(s) -1.48 0.65 -0.44; Si(s) 1.54 -1.82 0.04; Si(s) 1.81 1.46 -0.29"}}, "run_times": ["a search for a fragment's poses with the learned potential PET-MAD (94 atoms): 216 s on 16 vCPUs (AMD EPYC).", "a search for a step's saddles with the learned potential PET-MAD (94 atoms): 521 s on 16 vCPUs (AMD EPYC).", "rev-vdW-DF2 search for a saddle and its ends in our DFT code, with the learned potential PET-MAD choosing the steps (94 atoms): 535 s on 16 vCPUs (AMD EPYC).", "rev-vdW-DF2 relaxation of a slab in our DFT code (90 atoms): 40 s on 16 vCPUs (AMD EPYC).", "rev-vdW-DF2 single point on a slab in our DFT code, with a search for lower electronic states, 3 runs (90 to 94 atoms): 17 to 345 s each on 16 vCPUs (AMD EPYC).", "r²SCAN+rVV10 single point on a slab in our DFT code, with a search for lower electronic states, 2 runs (90 to 94 atoms): 106 to 212 s each on 16 vCPUs (AMD EPYC).", "optB88-vdW single point on a slab in our DFT code, with a search for lower electronic states, 2 runs (90 to 94 atoms): 37 to 71 s each on 16 vCPUs (AMD EPYC).", "RPBE single point on a slab in our DFT code, with a search for lower electronic states, 2 runs (90 to 94 atoms): 27 to 53 s each on 16 vCPUs (AMD EPYC).", "searches for saddles and their ends with a learned potential, and not DFT (94 atoms): 19 s on one shared H100.", "rev-vdW-DF2 force constants of an adsorbate by finite differences in our DFT code (94 atoms): 446 s on 16 vCPUs (AMD EPYC)."]}